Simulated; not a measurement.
{"formula": "Ca2ScNpN4", "space_group": "P2/m", "property": "band gap", "method": {"name": "HSE06, without phonons or spin–orbit coupling", "program": "dft", "known_error": "We have no test on such magnets, and in our tests on four magnetic dioxides of actinides HSE06 missed the measured gap by 0.3 eV on average."}, "notes": ["The least direct gap is taken within one spin.", "Spin–orbit coupling, which is left out, splits the 5f bands of neptunium, and may change this gap markedly.", "HSE06 with spin–orbit coupling isn't set up here for magnets.", "Coordinates of k are in the reciprocal axes of the conventional cell.", "The remaining notes are on the crystal's structure and ground state.", "A partly filled 5f shell has several states in r²SCAN, and a calculation can end in one that is up to 0.1 eV per atom above the lowest, with another gap and another ranking of the magnetic orders.", "The ground state's moments on neptunium are the spins alone, without the orbital moments that spin–orbit coupling brings. The real moments on neptunium, and their order, may be quite different, or they may vanish.", "r²SCAN puts the filled 5f levels of neptunium too high and the empty ones too low, so the real gap may be much wider than r²SCAN's.", "r²SCAN can choose the wrong magnetic order, or give one to a crystal that really has none."], "caution": "Some of these results are doubtful; see the notes after them.", "values": {"band_gap_eV": 1.69, "gap_type": "indirect, but nearly direct", "valence_top_at": "zone-boundary point k = (0.5, 0.5, −0.5)", "conduction_bottom_at": "Γ", "least_direct_gap_eV": 1.7, "least_direct_gap_at": "Γ", "band_gap_with_spin_orbit_eV": null}, "structure": {"cell": {"a": 5.737, "b": 3.445, "c": 5.887, "beta": 107.47}, "sites": [["Ca", "1a", 0, 0, 0], ["Ca", "1e", 0.5, 0.5, 0], ["Sc", "1f", 0, 0.5, 0.5], ["Np", "1g", 0.5, 0, 0.5], ["N", "2m", 0.2531, 0, 0.7093], ["N", "2n", 0.2547, 0.5, 0.2795]], "relaxed_in": "r²SCAN", "starting_structure": "a calculated one from the Alexandria database"}, "ground_state": {"method": "r²SCAN", "program": "dft", "energy_above_hull_meV_per_atom": 22, "band_gap_eV": 0.16, "band_gap_with_spin_orbit_eV": 0.0, "magnetic_order": "ferromagnetic", "kind_of_order_is_decided_in_this_method": false}, "notes_on_the_results": {"notes": ["Both edges belong to the majority spin.", "HSE06's state is the lower of two that were found with the d or f orbitals filled differently, by 1 meV per atom.", "The remaining notes are on the crystal's structure and ground state.", "The magnetic order is undecided, since the lowest states are too close to rank with confidence.", "The gap depends on the order: in r²SCAN and on the same k-points, another state, with opposed spins and no net moment, has a gap that is 0.11 eV wider."]}, "run_times": {"this_property": ["HSE06 single point with band energies, 2 runs (8 atoms, 54 k-points, bands at 5 k-points, spin-polarised): 1.8 to 2.1 min each on 16 vCPUs (Intel Xeon).", "PBEsol+U single point, 3 runs (8 atoms, 45 k-points, spin-polarised): 11 to 71 s each on 4 vCPUs (Intel Xeon), summing to 1.7 min.", "PBEsol+U search for the lowest filling of the orbitals (8 atoms, 45 k-points, spin-polarised, light settings): 78 s on 4 vCPUs (Intel Xeon).", "Together these used 74 vCPU-minutes."]}}